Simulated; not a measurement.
{"formula": "CdUO4", "space_group": "R-3m", "property": "effective masses", "method": {"name": "r²SCAN without spin–orbit coupling or phonons, as the bare bands' conductivity masses, averaged over each edge's carriers at 300 K", "program": "The DFT code and BoltzTraP2 26.3.1"}, "notes": ["A carrier's mass is the harmonic mean over directions.", "The distance to the next band is the least at one k-point, among the states within 0.1 eV of the edge.", "Values are capped at 50 mₑ. A heavier mass is only rough, and the interpolation's noise can make it far too light.", "In reality an actinide's 5f bands are much changed by spin–orbit coupling and by correlation, which are left out, so the figures for any edge that is made of them are only a rough guide.", "Coordinates of k are in the reciprocal axes of the conventional cell.", "The remaining notes are on the crystal's structure and ground state.", "A real form can lie above another if it is made at high pressure or temperature. DFT can also misrank two forms, as r²SCAN puts rutile above anatase, and hcp Co above bcc.", "Where empty 5f levels set the gap, that in r²SCAN can be far narrower than a hybrid functional's, and we haven't tested it against measurement.", "With spin–orbit coupling a gap in r²SCAN is usually too narrow, so it needn't be nearer the real one than the gap without."], "caution": "Some of these results are doubtful; see the notes after them.", "values": {"electron_mass_mₑ": 3.8, "electron_masses_by_direction_mₑ": {"in the ab plane": 2.5, "along c": "over 50"}, "electron_density_of_states_mass_mₑ": 14, "effective_density_of_conduction_states_at_300_K_per_cm3": 1.3e+21, "conduction_bottom_at": "zone-boundary point k = (0, 0.5, 1)", "distance_to_the_next_conduction_band_eV": 0.15, "hole_mass_mₑ": 1.6, "hole_masses_by_direction_mₑ": {"in the ab plane": 1.4, "along c": 2.3}, "hole_density_of_states_mass_mₑ": 6.7, "effective_density_of_valence_states_at_300_K_per_cm3": 4.4e+20, "valence_top_at": "near k = (0, 0.26, 0.32)", "distance_to_the_next_valence_band_eV": 0.3}, "structure": {"cell": {"a": 3.851, "c": 17.637}, "sites": [["Cd", "3a", 0, 0, 0], ["U", "3b", 0, 0, 0.5], ["O", "6c", 0, 0, 0.1378], ["O", "6c", 0, 0, 0.3872]], "relaxed_in": "r²SCAN", "starting_structure": "a measured one from the Crystallography Open Database"}, "ground_state": {"method": "r²SCAN", "program": "dft", "energy_above_hull_meV_per_atom": 17, "magnetic_order": "none"}, "notes_on_the_results": {"notes": ["Electrons, whose edge lies at the zone-boundary point k = (0, 0.5, 1): 2.53 mₑ in the ab plane and 2000 along c, with a harmonic mean of 3.80. Their density-of-states mass, with all bands and valleys, is 13.6 mₑ. At the edge's own wavevector, the next band lies 0.24 eV higher. Among the states within 0.1 eV of the edge, that vertical distance falls to about 0.15 eV.", "The remaining notes are on the crystal's structure and ground state.", "The crystal lies 17 meV per atom above another structure of this formula, a measured one (COD 1539975) in space group Cmmm."], "on_the_method": {"known_error": "We have no test on bands as narrow as its electrons', whose masses depend strongly on the functional, and whose real carriers often hop as small polarons."}}, "run_times": {"this_property": ["r²SCAN single point with band energies, 6 runs (6 atoms, 108 k-points): from 6 s (bands at 98 k-points) to 14 s (bands at 320 k-points) on 4 vCPUs (AMD EPYC), summing to 60 s.", "BoltzTraP2, band interpolation and Boltzmann transport (6 atoms, 5 bands, 604 irreducible k-points): 13 s on 4 vCPUs (AMD EPYC).", "Together these used 4.9 vCPU-minutes."]}}